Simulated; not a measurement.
{"subject": "Diffusion of one Y adatom on Ru(0001)", "series": ["Adatoms on Ru(0001), in which the adatom changes", "Y adatoms on metals' close-packed faces, in which the substrate's metal changes"], "substrate": "The cell has Ru₆₄ and one adatom, in 10.79 × 10.79 Å at 60°, and is 21.9 Å high. It was cut from the hcp crystal (a = 2.697 Å in r²SCAN+rVV10, and r²SCAN+rVV10's c/a of 1.577), with close-packed rows along x, and its lowest 32 atoms are held. The clean slab was relaxed in each semilocal method, also from one random shake, which found nothing lower by over 0.02 eV. No other reconstruction was tried, whatever the real face does.", "method": {"r²SCAN+rVV10": "Plane-wave PAW in the DFT code, with a cutoff of 450 eV (the middle of a smooth one), 3 × 3 k-points centred on Γ, Gaussian smearing of 0.15 eV extrapolated to zero, and a dipole correction. Sites and saddles were run without spin, unless a test of each found a lower magnetic state. Each site and saddle is converged to 0.03 eV/Å on DFT's own forces, and each saddle's DFT curvature along its path is negative or nearly zero, unless a doubt says otherwise. Forces had an SCF tolerance of 1e-6 eV an atom, which is looser than the default. Each energy had the default, and the program's search for lower electronic states.", "PBEsol": "Converged in the same way at its own lattice constant (-0.2%), with a cutoff of 420 eV. Its points began at r²SCAN+rVV10's, and it had no search of its own for other sites or paths.", "RPBE": "Converged in the same way at its own lattice constant (+1.4%), with a cutoff of 420 eV. Its points began at r²SCAN+rVV10's, and it had no search of its own for other sites or paths.", "search": "The learned potential PET-MAD-S v1.6.0, corrected to this case's 12 r²SCAN+rVV10 points, proposed the structures. From 6 unlike places it found 2 sites and traced 2 paths between sites, and 4 exchanges with one surface atom, of which DFT followed the lowest if it came within about 0.6 eV of the hops. Every energy here is DFT's, but which sites a saddle joins, and the stability of each point in other directions, rest on that corrected potential. An exchange that DFT didn't follow can still end far below the adatom's lowest site.", "left_out": "The energies have no zero-point or thermal part, and no spin–orbit coupling. The cell is neutral, and the surface has no defects but those named."}, "known_errors": ["Against 87 measured barriers on flat faces, mostly of metals, r²SCAN+rVV10's median error is 26% (0.08 eV), more often too high than too low, which misses our mark of 20%. Between cases that share an adatom or a substrate and differ by over 0.1 eV, it has the right order in 169 of 186 pairs, with a mean error of 47% of the mean difference. The measurements have errors too, and those of different laboratories sometimes differ severalfold. On the 67 that all three have, the median errors are 25% in r²SCAN+rVV10, 26% in PBEsol and 19% in RPBE.", "Against 26 measured adsorption energies of metal atoms, nearly all on metals, r²SCAN+rVV10's median error is 26% (0.53 eV; always guessing the measured median gives 15%), and it binds too strongly in 21. That misses our mark of 10%.", "A harder search from other starts, begun on another potential, was made for 24 random cases of this sort. It changed none of 31 barriers by over 0.03 eV, and 2 more had a value in only one of the searches. Rearranged structures are only met by chance, and it met one over 0.1 eV below the usual search's lowest in 1 of those cases. In one its lowest site was 1.6 eV (20%) higher.", "In 15 random cases on flat metals, two more layers with a finer k-mesh and more vacuum changed barriers by a mean of 0.01 eV (2% of their mean size) and at most 0.03 eV, and adsorption energies by a mean of 0.04 eV (1% or less of their mean size) and at most 0.14 eV. In 1 case the larger cell gave no barrier. In one more the two cells' lowest sites were unlike structures, 2.8 eV apart.", "In 11 random cases on flat metals, a wider cell changed barriers by a mean of 0.01 eV (3% of their mean size) and at most 0.07 eV, and adsorption energies by a mean of 0.04 eV (1% of their mean size) and at most 0.11 eV. In one more the two cells' lowest sites were unlike structures, 1.1 eV apart."], "meanings": "An adsorption energy is from the clean slab and the free atom, and is negative where the atom binds. A barrier for hopping is the highest saddle on the lowest route that was found from the adatom's lowest site to a copy of it, less that site's energy. A structure counts as rearranged, and not as a site, if an atom of the slab has left its place, or if the adatom lies over 2 Å below where it would touch the slab from above (by covalent radii).", "doubts": ["Some of these results are doubtful; see the notes after them."], "energies_eV": {"barrier for hopping, in the easiest direction": {"r²SCAN+rVV10": 0.199, "PBEsol": 0.193, "RPBE": 0.179}, "adsorption energy": {"r²SCAN+rVV10": -6.172, "PBEsol": -6.367, "RPBE": -5.282}}, "agreement_between_methods": ["The barrier for hopping spans 0.020 eV among these 3 methods, or 11% of their mean size.", "The adsorption energy spans 1.085 eV among these 3 methods, or 18% of their mean size.", "They agree on the sign of each energy that more than one of them gives."], "rates_per_second": {"about": "At 25, 100, 250 and 400 °C, for crossing one copy of that saddle from the site that its barrier counts from, by transition-state theory with no tunnelling or recrossing. Every method takes r²SCAN+rVV10's prefactors, which treat the adatom alone, on a held slab, as a quantum harmonic oscillator. The prefactors haven't been checked against measurements, and an error of 0.1 eV in a barrier changes a rate 49-fold at 25 °C and 5.6-fold at 400 °C.", "hopping, in the easiest direction": {"prefactor": "1.9e12, 1.9e12, 1.9e12, 1.9e12 (from vibrations of 1.9, 1.9 and 5.7 THz at the site, and 1.9 and 5.6 THz across the saddle)", "r²SCAN+rVV10": "8.2e8, 3.9e9, 2.3e10, 6.1e10", "PBEsol": "1.0e9, 4.7e9, 2.6e10, 6.8e10", "RPBE": "1.8e9, 7.3e9, 3.6e10, 8.7e10", "fastest_over_slowest": "2.2, 1.9, 1.6, 1.4"}}, "routes_in_r²SCAN+rVV10": {"barrier for hopping, in the easiest direction": "Routes of this height span the whole plane. On the corrected potential one of them has 2 moves, of 1.5 and 1.6 Å, and advances by (-1.4, 2.3) Å."}, "sites_and_saddles_in_r²SCAN+rVV10": {"lowest site": {"place": "an hcp hollow (above an atom of the second layer)", "nearest_neighbours_A": "3 Ru at 2.69", "height_over_the_clean_slab's_outermost_atom_A": 2.15, "most_displaced_atom_of_the_slab": "Ru, by 0.09 Å", "adatom's_Bader_charge_e": 1.42, "adatom's_Hirshfeld_moment_muB": 0.0, "change_in_the_work_function_eV": -1.45, "atoms_around_the_adatom_A": "Y 0.00 0.00 0.00; Ru 1.42 -0.82 -2.12; Ru 0.00 1.65 -2.12; Ru -1.43 -0.82 -2.12; Ru 2.69 1.55 -2.13; Ru 0.00 -3.11 -2.13; Ru -2.69 1.55 -2.13"}, "saddle of the hop": {"energy_over_the_lowest_site_eV": 0.199, "place": "0.4 Å from a bridge", "nearest_neighbours_A": "2 Ru at 2.62, 1 Ru at 2.92", "height_over_the_clean_slab's_outermost_atom_A": 2.17, "most_displaced_atom_of_the_slab": "Ru, by 0.09 Å", "adatom's_Bader_charge_e": 1.43, "adatom's_Hirshfeld_moment_muB": 0.0, "change_in_the_work_function_eV": -1.47, "adatom's_rough_share_of_the_motion_along_the_path": 0.97, "atoms_around_the_adatom_A": "Y 0.00 0.00 0.00; Ru 1.43 0.40 -2.16; Ru -1.43 0.40 -2.16; Ru 0.00 -1.99 -2.13; Ru 0.00 2.74 -2.14; Ru 2.68 -1.94 -2.16; Ru -2.69 -1.94 -2.16"}, "other site 1": {"energy_over_the_lowest_site_eV": 0.192, "place": "an fcc hollow (above no atom of the second layer)", "nearest_neighbours_A": "3 Ru at 2.69", "height_over_the_clean_slab's_outermost_atom_A": 2.16, "most_displaced_atom_of_the_slab": "Ru, by 0.08 Å", "adatom's_Bader_charge_e": 1.43, "adatom's_Hirshfeld_moment_muB": 0.0, "change_in_the_work_function_eV": -1.47, "atoms_around_the_adatom_A": "Y 0.00 0.00 0.00; Ru 1.41 0.81 -2.14; Ru 0.00 -1.63 -2.14; Ru -1.42 0.81 -2.14; Ru 2.68 -1.55 -2.15; Ru 0.00 3.10 -2.15; Ru -2.69 -1.55 -2.15"}}, "clean_surface": {"work_function_eV": {"r²SCAN+rVV10": 5.15, "PBEsol": 5.18, "RPBE": 4.85}, "top_layer's_d_band_centre_from_the_Fermi_level_eV": {"r²SCAN+rVV10": {"Ru": -1.57}}}, "free_atom": {"moment_muB": {"r²SCAN+rVV10": 1.0, "PBEsol": 1.0, "RPBE": 1.0}}, "notes_on_the_results": {"doubts": ["For the saddle of the hop, the program warned in r²SCAN+rVV10 that it couldn't rule out a lower magnetic state."]}, "run_times": ["r²SCAN+rVV10 relaxation of a bulk metal in the DFT code (2 atoms): 12 s on 8 vCPUs (AMD EPYC).", "r²SCAN+rVV10 relaxation of a clean slab (64 atoms): 898 s on 16 vCPUs (AMD EPYC).", "search for sites and paths on the learned potential PET-MAD-S v1.6.0 (65 atoms): 285 s on 8 vCPUs (AMD EPYC).", "r²SCAN+rVV10 single points that steer the search in the DFT code, 3 runs (65 atoms): 11 to 16 s each on one H100.", "search for sites and paths on the learned potential PET-MAD-S v1.6.0, corrected to the DFT points so far, 2 runs (65 atoms): 155 to 363 s each on 8 vCPUs (AMD EPYC).", "r²SCAN+rVV10 points that settle a minimum, and its search for lower states, in the DFT code, 2 runs (65 atoms): 59 to 62 s each on one H100.", "r²SCAN+rVV10 points that settle a saddle, and its search for lower states, in the DFT code (65 atoms): 78 s on one H100.", "r²SCAN+rVV10 single point of a clean slab, with the search for lower states, in the DFT code (64 atoms): 752 s on 16 vCPUs (AMD EPYC).", "r²SCAN+rVV10 states of a free atom in the DFT code (1 atoms): 132 s on 8 vCPUs (Intel Xeon).", "r²SCAN+rVV10 single points for the adatom's vibrations in the DFT code, 2 runs (65 atoms): 25 s each on one H100.", "PBEsol relaxation of a bulk metal in the DFT code (2 atoms): 8 s on 8 vCPUs (AMD EPYC).", "PBEsol relaxation of a clean slab, 2 runs (64 atoms): 13 to 207 s each on 16 vCPUs (AMD EPYC).", "PBEsol single point of a clean slab, with the search for lower states, in the DFT code (64 atoms): 151 s on 16 vCPUs (AMD EPYC).", "PBEsol states of a free atom in the DFT code (1 atoms): 35 s on 8 vCPUs (Intel Xeon).", "PBEsol points that settle a minimum, and its search for lower states, in the DFT code, 2 runs (65 atoms): 24 to 27 s each on one H100.", "PBEsol points that settle a saddle, and its search for lower states, in the DFT code (65 atoms): 35 s on one H100.", "RPBE relaxation of a bulk metal in the DFT code (2 atoms): 8 s on 8 vCPUs (AMD EPYC).", "RPBE relaxation of a clean slab, 2 runs (64 atoms): 14 to 187 s each on 16 vCPUs (AMD EPYC).", "RPBE single point of a clean slab, with the search for lower states, in the DFT code (64 atoms): 196 s on 16 vCPUs (AMD EPYC).", "RPBE states of a free atom in the DFT code (1 atoms): 20 s on 8 vCPUs (AMD EPYC).", "RPBE points that settle a minimum, and its search for lower states, in the DFT code, 2 runs (65 atoms): 28 s each on one H100.", "RPBE points that settle a saddle, and its search for lower states, in the DFT code (65 atoms): 38 s on one H100."]}